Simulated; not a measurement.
{"formula": "Na3Ag2Br5", "space_group": "I4/mmm", "property": "refractive index and optical absorption", "method": {"name": "r²SCAN+rVV10 by independent particles, moved to HSE06's gap, without excitons, local fields, phonons or spin–orbit coupling", "program": "dft", "known_error": "In our tests on 54 crystals with direct gaps over 1.2 eV, it missed the refractive index measured below the gap by 3% on average, while Abbe numbers were about a quarter too high, and absorption near the edge was often only half the measured."}, "notes": ["The onsets share the error of HSE06's gap. In our tests on 80 compounds of Cu or Ag, HSE06 missed the measured gap by 0.35 eV on average, and was usually too narrow.", "Coordinates of k are in the reciprocal axes of the conventional cell.", "The remaining notes are on the crystal's structure and ground state.", "r²SCAN+rVV10 puts Cu's and Ag's filled d levels too high, so such a compound's gap is typically 1 to 2 eV too narrow, and can close."], "values": {"refractive_index_at_long_wavelengths": 1.91, "electronic_permittivity": 3.63, "refractive_index_at_589_nm": 1.96, "refractive_index_at_589_nm_by_polarisation": {"across c": 1.96, "along c": 1.95}, "birefringence_at_long_wavelengths": 0.012, "birefringence_at_589_nm": 0.016, "abbe_number": 25, "onset_of_direct_absorption_at_1_per_μm_eV": 4.32, "onset_above_band_gap_eV": 1.59, "onset_of_direct_absorption_at_10_per_μm_eV": 4.46, "direct_absorption_at_589_nm_per_μm": 0, "efficiency_of_an_ideal_solar_cell_0.5_μm_thick_by_direct_absorption_percent": 0.0}, "structure": {"cell": {"a": 4.114, "c": 29.094}, "sites": [["Na", "2a", 0, 0, 0], ["Na", "4e", 0, 0, 0.1992], ["Ag", "4e", 0, 0, 0.4009], ["Br", "2b", 0, 0, 0.5], ["Br", "4e", 0, 0, 0.0995], ["Br", "4e", 0, 0, 0.3013]], "relaxed_in": "r²SCAN+rVV10", "starting_structure": "a calculated one, made by putting other elements into a structure from the Materials Project or the Crystallography Open Database and relaxing it with the learned potential PET-OMat"}, "ground_state": {"method": "r²SCAN+rVV10", "program": "dft", "energy_above_hull_meV_per_atom": 8, "magnetic_order": "none"}, "notes_on_the_results": {"notes": ["Every transition is moved up by 0.83 eV, which makes the least direct gap 4.06 eV, as in HSE06. The band gap in HSE06 is 2.73 eV, and without phonons nothing is absorbed between the two.", "The transition across r²SCAN+rVV10's least direct gap, at a point near k = (0.07, 0.07, 0), is weak: its Kane energy 2|p|²/m is 0.04 eV, as a mean over polarisations (0.00 across c and 0.11 along c). The first transition at that point whose mean Kane energy is 1 eV or more lies 0.44 eV higher.", "Some polarisation reaches 1 per μm at 4.20 eV, and at 4.37 eV all of them do, a spread of 0.18 eV. By axis, it is first reached at 4.37 eV across c and 4.20 eV along c.", "Up to 11 eV, the mean ε₂, smoothed by 0.1 eV, has peaks of 4.1 at 5.8 eV and 5.5 at 10.4 eV.", "Sunlight (AM1.5G) offers 3.7 mA/cm² above the band gap of 2.73 eV, of which a film 500 nm thick on a mirror, with no reflection at its front, absorbs 0.0 by direct transitions. With only the radiative loss of a perfect absorber with that gap, a film's efficiency would be 0.0%. With so indirect a gap a real film also absorbs with a phonon's help, as silicon does, and could be far more efficient."]}, "run_times": {"this_property": ["HSE06 single point with band energies (10 atoms, 49 k-points, bands at 4 k-points): 24 s on 16 vCPUs (Intel Xeon).", "r²SCAN+rVV10 single point with independent-particle optics (10 atoms, 81 k-points, 96 bands, k·p interpolation between the k-points): 61 s on 4 vCPUs (Intel Xeon).", "r²SCAN+rVV10 single point with independent-particle optics (10 atoms, 81 k-points, 1 k-point for the optics, 21 empty bands): 23 s on 4 vCPUs (Intel Xeon).", "Together these used 12 vCPU-minutes."]}}